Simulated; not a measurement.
{"formula": "Sr4CuFe3O12", "space_group": "Im-3m", "property": "magnetic ground state among collinear orders", "method": {"name": "r²SCAN+U (U = 3 eV on Cu and 2.5 eV on Fe)", "program": "dft", "known_error": "On oxides and halides with a U in our tests, it told rightly whether a magnet has a net moment or is an antiferromagnet in 158 of 184, missed measured ordered moments by 0.3 μB on average, and gave an order to 10 of 11 that really have none. Its competing phases and elements may have used any of our builds. Put on one zero, their energies agreed within 0.13 meV per atom in nine of ten, but about one magnetic run in fifty ended in another state."}, "notes": ["The moments are spins alone, and a site's is that within a sphere whose radius is about 0.4 of its atom's shortest bond.", "A label such as O1 counts that element's sites, in the structure's order.", "Moments that are too large can reverse the polarisation's sign, as they do in iron."], "caution": "Some of these results are doubtful; see the notes after them.", "values": {"magnetic_order": "ferrimagnetic", "kind_of_order_is_decided_in_this_method": true, "net_moment_μB_per_formula_unit": 9.98, "magnetisation_T": 0.51, "site_moments_μB": {"Cu": -0.82, "Fe": 3.24, "O1": 0.04, "O2": -0.04}, "spin_polarisation_at_fermi_level_percent": -35, "list_of_orders": [{"order": "the ground state's order (spins opposed in all of the Cu–Fe pairs at 3.84 Å and none of the Fe–Fe pairs at 3.84 Å)", "energy_meV_per_magnetic_atom": -43}, {"order": "parallel spins", "energy_meV_per_magnetic_atom": 0}, {"order": "spins opposed in 2/3 of the Cu–Fe pairs at 3.84 Å and 1/3 of the Fe–Fe pairs at 3.84 Å", "energy_meV_per_magnetic_atom": 3.4}, {"order": "spins opposed in all of the Cu–Fe pairs at 3.84 Å and all of the Fe–Fe pairs at 3.84 Å", "energy_meV_per_magnetic_atom": 171}]}, "structure": {"cell": {"a": 7.696}, "sites": [["Sr", "8c", 0.25, 0.25, 0.25], ["Cu", "2a", 0, 0, 0], ["Fe", "6b", 0, 0.5, 0.5], ["O", "12d", 0.25, 0, 0.5], ["O", "12e", 0.2587, 0, 0]], "relaxed_in": "r²SCAN+U (U = 3 eV on Cu and 2.5 eV on Fe)", "starting_structure": "a calculated one from the Alexandria database"}, "ground_state": {"method": "r²SCAN+U", "program": "dft", "energy_above_hull_meV_per_atom": 41}, "notes_on_the_results": {"notes": ["By their coarse meshes of k-points, the list's energies can be several meV off.", "The polarisation is averaged over about 0.1 eV, and is negative since it favours the minority spin.", "Spins are opposed in all of the Cu–Fe pairs at 3.85 Å and in none of the Fe–Fe pairs at 3.85 Å. The pairs that O bridges at over 140° are Cu–O–Fe at 3.85 Å (180°), all opposed; and Fe–O–Fe at 3.85 Å (180°), all parallel.", "This is the lowest state found from 17 collinear starts. The list's distances and energies, per Cu or Fe atom, are from rougher runs with fewer k-points, on the structure relaxed from parallel spins. With the two compared states relaxed and with the full k-points, none of them lies lower. The list leaves out further states, from +33 up.", "The electrons with a U may settle in several states, and this is the lowest that a search found in this cell.", "It isn't a half-metal: the minority spin has a gap of 1.59 eV, but the Fermi level lies 0.14 eV below it.", "The crystal comes out as a metal with its U, which suits insulators: a U favours moments, and an order of charges or orbitals that would open a gap can be missed."]}}